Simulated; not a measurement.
{"formula": "Yb3PbO", "space_group": "Pm-3m", "property": "Seebeck coefficient against doping and temperature", "of": {"carriers": "holes"}, "method": {"name": "Boltzmann equation at a constant relaxation time, on HSE06's bands with spin–orbit coupling", "program": "The DFT code and BoltzTraP2 26.3.1", "known_error": "In our tests on five undoped semimetals at 300 K, it had the wrong sign in two, and missed the measured coefficients by 8 to 79 μV/K, while it gave another, Fe₂VAl, a false gap of about 1 eV. In later tests with the DFT code on ScAs and WSi₂, whose bands overlap by over 1 eV, it had the right signs, and missed their small coefficients by up to 7 μV/K. In our tests on 16 doped crystals with gaps under 1 eV in r²SCAN, it missed 66 measured coefficients by 20 μV/K in the median, and nine in ten by under 70. Our tests had bands that were fitted to HSE06's levels at fewer k-points."}, "notes": ["The undoped values hang on the gap, and the coefficient above all on the assumption that electrons and holes have the same relaxation time.", "Each mass is that of one parabolic band with as many holes and the same conductivity or Seebeck coefficient. Those are of the holes alone, and count the undoped crystal's own among them.", "While one sign of carrier conducts, the coefficient depends on how the relaxation time changes with energy, and not on its length. The second set of values has scattering in proportion to the density of states, which in doped crystals missed measurements by more, nearly always falling short, and sometimes had the wrong sign.", "The highest power factor is sought among the dopings of 10¹⁷ to 10²¹ per cm³ that give the coefficient the carriers' own sign, and leave the Fermi level within 0.5 eV of the gap.", "Doping only moves the Fermi level in the static crystal's bands, which is crude at 10²¹ per cm³. Phonon drag and polarons are left out, and whether the crystal can be so doped or so heated isn't calculated.", "The remaining notes are on the crystal's structure and ground state.", "r²SCAN binds trivalent Yb too weakly, by about 0.6 eV for each Yb atom beyond its usual error, and divalent YbCl₂ by 0.4, in our tests against measurement."], "caution": "Some of these results are doubtful; see the notes after them.", "structure": {"cell": {"a": 4.789}, "sites": [["Yb", "3c", 0, 0.5, 0.5], ["Pb", "1a", 0, 0, 0], ["O", "1b", 0.5, 0.5, 0.5]], "relaxed_in": "r²SCAN", "starting_structure": "a measured one from the Crystallography Open Database"}, "values": {"net_doping_per_cm3": [1e+18, 1e+19, 1e+20, 1e+21], "seebeck_coefficient_microvolt_per_K": {"300 K": [122, 244, 85, 10], "600 K": [-19, 52, 126, 22], "900 K": [-28, -9, 104, 46]}, "seebeck_coefficient_with_scattering_by_density_of_states_microvolt_per_K": {"300 K": [25, 120, 79, -31], "600 K": [-15, 25, 93, -45], "900 K": [-15, -4, 65, -26]}, "conductivity_over_relaxation_time_1e18_per_ohm_m_s": {"300 K": [0.57, 2.1, 15, 55], "600 K": [4.3, 4.4, 13, 51], "900 K": [9.5, 9.4, 13, 42]}, "undoped_seebeck_coefficient_microvolt_per_K": {"300 K": -11, "600 K": -27, "900 K": -30}, "undoped_seebeck_coefficient_with_scattering_by_density_of_states_microvolt_per_K": {"300 K": -48, "600 K": -20, "900 K": -16}, "undoped_conductivity_over_relaxation_time_1e18_per_ohm_m_s": {"300 K": 0.54, "600 K": 4.3, "900 K": 9.5}, "undoped_carriers_of_each_sign_per_cm3": {"300 K": 1.1e+18, "600 K": 1.3e+19, "900 K": 3.7e+19}, "fermi_level_below_the_valence_band_top_eV": {"300 K": [-0.04, 0.01, 0.1, 0.42], "600 K": [-0.05, -0.03, 0.08, 0.39], "900 K": [-0.06, -0.05, 0.04, 0.32]}, "conductivity_mass_in_electron_masses": {"300 K": [0.13, 0.14, 0.19, 0.51], "600 K": [0.19, 0.19, 0.22, 0.55], "900 K": [0.25, 0.26, 0.28, 0.67]}, "seebeck_mass_in_electron_masses": {"300 K": [0.69, 0.72, 0.64, 0.33], "600 K": [0.63, 0.63, 0.58, 0.37], "900 K": [0.6, 0.6, 0.58, 0.52]}, "highest_power_factor_over_relaxation_time_1e10_W_per_m_K2_s": {"300 K": 17, "600 K": 21, "900 K": 21}, "doping_at_that_power_factor_per_cm3": {"300 K": 3e+19, "600 K": 9e+19, "900 K": 2e+20}, "seebeck_coefficient_at_that_power_factor_microvolt_per_K": {"300 K": 166, "600 K": 130, "900 K": 103}, "gap_of_these_bands_eV": 0.09}, "ground_state": {"method": "r²SCAN", "program": "dft", "energy_above_hull_meV_per_atom": 0, "magnetic_order": "none"}, "notes_on_the_results": {"notes": ["HSE06's levels were calculated at every k-point. A rough fit to them, from r²SCAN's bands, served only to choose the first of those k-points.", "The bands have a gap of 0.09 eV, against an overlap of 0.06 eV in r²SCAN with spin–orbit coupling. A narrow gap or an overlap can change much with the method, and these results with it. HSE06 was made self-consistent on a thin k-mesh, which can widen a narrow gap by about 0.05 eV. HSE06 places f bands only roughly, so these results would be unreliable if the narrow f bands of Yb lay near a band edge, which this calculation doesn't tell.", "Within 0.3 eV of their top, the valence bands have maxima at a point near k = (0.17, 0, 0) (6 valleys) and at a point near k = (0.07, 0.07, 0) (12 valleys, 0.03 eV lower). Here k is in the reciprocal axes of the conventional cell. Valleys with a barrier of under 15 meV between them count as one. Where two bands cross, the interpolation can make the crossing look like a valley.", "The sums count the calculated bands' states within 1.2 eV of the band edges, with BoltzTraP2's limit on the Fermi function's argument (fd._FD_XMAX) set to 60. For the second set, our script finds the mean squared velocity at each energy in bins of 0.005 meV, on up to eight randomly shifted k-meshes.", "BoltzTraP2 interpolated the bands from 178 k-points that symmetry leaves distinct, and misses further points near the edges by about 1 meV. As a check, the sums were repeated with those further points in the interpolation, and on a coarser mesh of the interpolated bands, each time with other random shifts. That changes the given tables of Seebeck coefficients and conductivities by 2% or less, with a coefficient's size taken as at least 86 μV/K and at most 500.", "If the real crystal has a gap, even HSE06 may leave it too narrow or closed, since the structure was relaxed without one, which can move the bonds that set it.", "The undoped crystal's own electrons and holes change the coefficient by 10 μV/K or more up to 10¹⁹ per cm³ at 300 K, up to 10²⁰ at 600 K and up to 10²⁰ at 900 K, and the second set's often at heavier doping and lower temperature too. Those values, of which some even have their sign reversed, hang on the gap, and on giving electrons and holes the same relaxation time.", "The remaining notes are on the crystal's structure and ground state.", "r²SCAN puts ytterbium's filled 4f states too high, which often closes a gap. In that functional the crystal's electrons nearly fill whole bands, so the real one may well be a semiconductor."]}, "run_times": {"this_property": ["r²SCAN+SOC single point with band energies, 4 runs (5 atoms, 500 k-points): from 16 s (bands at 4 k-points) to 19 s (bands at 28 k-points) on 4 vCPUs (AMD EPYC), summing to 70 s.", "r²SCAN+SOC single point with band energies, 3 runs (5 atoms, 500 k-points): from 13 s (bands at 62 k-points) to 16 s (bands at 78 k-points) on 16 vCPUs (AMD EPYC), summing to 42 s.", "Gaussian-process model of a hybrid's correction to the bands, 5 runs: 2 to 5 s each on 4 vCPUs (AMD EPYC), summing to 16 s.", "HSE06+SOC single point with band energies, 6 runs (5 atoms, 32 k-points, light settings): from 3.9 min (bands at 11 k-points) to 2.1 h (bands at 222 k-points) on 16 vCPUs, summing to 2.6 h.", "BoltzTraP2, band interpolation and Boltzmann transport, 3 runs (5 atoms, 19 bands): from 47 s to 2.3 min (both of those: 178 irreducible k-points) on 4 vCPUs (AMD EPYC), summing to 3.9 min.", "BoltzTraP2, band interpolation and search for valleys (5 atoms, 19 bands, 178 irreducible k-points): 17 s on 4 vCPUs (AMD EPYC).", "Together these used 42 vCPU-hours."]}}